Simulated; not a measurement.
{"formula": "Rb2Mn2USe6", "space_group": "C2/m", "property": "orbital make-up of the electronic states", "method": {"name": "r²SCAN+rVV10, with Löwdin's projections of the states", "program": "our DFT code", "known_error": "In our tests on 61 crystals, our DFT code and VASP agreed within 0.05 eV on a centre and 1 point on a share nine times in ten, but another choice of orbitals often changes a share by 10 to 60% of itself, and typically moves a centre by 0.1 eV, or by 0.3 for an early metal's d and 0.7 for a metal's p."}, "notes": ["Our DFT code projects the states on free atoms' orbitals, made orthogonal by Löwdin's method, and our own script averages over energy, so counts and shares are approximate.", "A shell's centre is the mean energy of the middle 80% of its filled states, over all its element's atoms, and its marks are the means around their 10% and 90% points. Its count includes its share of the bonds, so a formally empty shell has one too.", "Energies are from the Fermi level, and states are counted down to −12 eV, or −17 for Rb 4p, U 6d and Se 4p. A shell may have gaps between its marks, so its centre is a mean and needn't be a level. Weight in a distant band can pull a mark far out, and the centre too.", "In reality the 5f states of U are much changed by spin–orbit coupling and by correlation, which are left out, so their figures are only a rough guide.", "Densities of states are of both spins, and are converged to about 5%, except beside narrow peaks and in dips. Those at the Fermi level are averaged over about 0.1 eV, so beside a steep edge they take in its tail.", "The empty d shell of Rb isn't projected on, though those of Ca, Sr and Ba are. So the other atoms' figures take in part of that weight, and can read up to about a fifth higher than they would beside one of those three.", "The rest of the states lies in shells that aren't named, such as most elements' outer s, or in no orbital, as between the atoms. Most metals' empty p shells aren't projected on, so their neighbours' counts and shares take in part of that weight.", "The d shell of U is wide enough to take in part of the neighbours' states, so its weight in the filled states and at the Fermi level can be too high.", "These states are calculated without spin–orbit coupling, which would split Rb 4p and Se 4p.", "The remaining notes are on the crystal's structure and ground state.", "A partly filled 5f shell has several states in r²SCAN, and a calculation can end in one that is up to 0.1 eV per atom above the lowest, with another gap and another ranking of the magnetic orders.", "The ground state's moments on uranium are the spins alone, without the orbital moments that spin–orbit coupling brings. The real moments on uranium, and their order, may be quite different, or they may vanish.", "r²SCAN puts the filled 5f levels of uranium too high and the empty ones too low, which can close a gap, and then makes its magnetic order unreliable.", "Without a U, r²SCAN+rVV10 can turn an insulating sulfide or selenide with moments into a metal, as r²SCAN did GaV₄S₈ in our tests, though most such metals had no gap in HSE06 either.", "r²SCAN+rVV10 can give a metal moments that are too large, or that the real one lacks, and can choose the wrong order."], "caution": "The crystal's structure or ground state is in some doubt; see the notes after the results.", "structure": {"cell": {"a": 6.797, "b": 11.457, "c": 8.483, "beta": 105.9}, "sites": [["Rb", "4g", 0, 0.1638, 0], ["Mn", "4h", 0, 0.3314, 0.5], ["U", "2c", 0, 0, 0.5], ["Se", "4i", 0.2898, 0, 0.3194], ["Se", "8j", 0.2269, 0.1729, 0.6876]], "relaxed_in": "r²SCAN+rVV10", "starting_structure": "a calculated one from the Alexandria database"}, "values": {"filled_shells": {"Rb 4p": {"electrons_per_atom": 6.0, "centre_eV": -11.54, "lower_mark_eV": -12.1, "upper_mark_eV": -11.3}, "Mn 3d": {"electrons_per_atom": 5.3, "centre_eV": -3.3, "lower_mark_eV": -4.2, "upper_mark_eV": -1.5}, "U 6d": {"electrons_per_atom": 2.6, "centre_eV": null, "lower_mark_eV": null, "upper_mark_eV": -2.0}, "U 5f": {"electrons_per_atom": 2.9, "centre_eV": -1.17, "lower_mark_eV": -2.4, "upper_mark_eV": -0.6}, "Se 4p": {"electrons_per_atom": 4.7, "centre_eV": -2.6, "lower_mark_eV": -4.2, "upper_mark_eV": -1.1}}, "states_at_the_fermi_level_per_eV_per_atom": 0.21, "mean_states_per_eV_per_atom_in_ranges_from_the_fermi_level": {"−1.5 to 0 eV": 0.47, "−0.3 to 0 eV": 0.37, "0 to 0.3 eV": 0.19, "0 to 1.5 eV": 0.6}, "shares_at_the_fermi_level_percent": {"Se 4p": 65, "Mn 3d": 22, "U 5f": 7, "U 6d": 2, "the rest": 3}, "states_at_the_fermi_level_per_eV_per_atom_of_its_element": {"Mn 3d": 0.26, "U 6d": 0.044, "U 5f": 0.16, "Se 4p": 0.25}}, "ground_state": {"method": "r²SCAN+rVV10", "program": "our DFT code", "energy_above_hull_meV_per_atom": 42, "magnetic_order": "ferromagnetic", "kind_of_order_is_decided_in_this_method": false}, "repeats": [{"of": "the analysis of the shells", "report": ["Where the record gives no value, any figure that this repeat has for it isn't a value either.", "Our own script projected VASP's r²SCAN+rVV10 states of our DFT code's structure on free atoms' orbitals, made orthogonal by Löwdin's method, so counts and shares are approximate.", "Filled states per atom, of the shells that this analysis covers, with their centre, and in brackets their mean energies around the 10% and the 90% mark: Rb 4p, 6.0 electrons at −11.72 eV (−12.26 to −11.52); Mn 3d, 5.3 electrons at −3.40 eV (−4.33 to −1.60); U 6d, 2.6 electrons at −4.88 eV (−13.04 to −2.14); U 5f, 2.8 electrons at −1.28 eV (−2.64 to −0.07); Se 4p, 4.7 electrons at −2.75 eV (−4.39 to −1.28).", "Energies are from the Fermi level, and states are counted down to −12 eV, or −17 for Rb 4p, U 6d and Se 4p. A shell may have gaps between its marks, and a little weight in a distant band can pull either one far out. The d shell of U is wide enough to take in part of its neighbours' states, so its count can be too high.", "In reality the 5f states of U are much changed by spin–orbit coupling and by correlation, which are left out, so their figures are only a rough guide."]}, {"of": "the analysis of the Fermi level", "report": ["Where the record gives no value, any figure that this repeat has for it isn't a value either.", "Our own script projected VASP's r²SCAN+rVV10 states of our DFT code's structure on free atoms' orbitals, made orthogonal by Löwdin's method, so counts and shares are approximate.", "States at the Fermi level, per eV and per atom of each element: Mn 3d 0.143, U 6d 0.021, U 5f 6.781 and Se 4p 0.164. So the states there are 4% Mn 3d, 83% U 5f, 12% Se 4p and 1% in other orbitals.", "All the states, of both spins, per eV and atom: 0.742 at the Fermi level. Below it they average 0.359 over 0.3 eV and 0.327 over 1.5 eV, and above it 0.603 and 0.820.", "Within 1.5 eV of the Fermi level, and averaged over about 0.1 eV, that density is highest (1.33) at +1.35 eV. It is lowest (0.12) at −1.15 eV.", "The empty d shell of Rb isn't projected on, though those of Ca, Sr and Ba are. So the other atoms' figures take in part of that weight, and can read up to about a fifth higher than they would beside one of those three.", "In reality the 5f states of U are much changed by spin–orbit coupling and by correlation, which are left out, so their figures are only a rough guide."]}], "notes_on_the_results": {"notes": ["Part of U 6d lies far down, among the s bands, which pull its lower mark down to −12.9 eV, and can pull its centre too, which comes out at −4.76 eV, so neither is given as a value.", "Within 1.5 eV of the Fermi level the density of states, per eV and atom and averaged over about 0.1 eV, is highest (1.67) at +1.35 eV. Unaveraged, it is under 0.002, as in a gap or a very light band, from about +0.48 to +0.73 eV.", "The remaining notes are on the crystal's structure and ground state.", "The magnetic order is undecided, since the lowest states are too close to rank with confidence.", "Spin–orbit coupling takes the ground state's density of states at the Fermi level from 0.21 to 0.32 per eV per atom."]}, "run_times": {"this_property": ["Our DFT code, r²SCAN+rVV10 single point with density of states (11 atoms, 180 k-points, 1,152-point k-mesh for the density of states, spin-polarised): 4.0 min on 16 vCPUs (Intel Xeon)."]}}